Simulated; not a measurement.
{"formula": "ScNbGa", "space_group": "P4/nmm", "property": "orbital make-up of the electronic states", "method": {"name": "r²SCAN, with Löwdin's projections of the states", "program": "our DFT code", "known_error": "In our tests on 61 crystals, our DFT code and VASP agreed within 0.05 eV on a centre and 1 point on a share nine times in ten, but another choice of orbitals often changes a share by 10 to 60% of itself, and typically moves a centre by 0.1 eV, or by 0.3 for an early metal's d and 0.7 for a metal's p."}, "notes": ["Our DFT code projects the states on free atoms' orbitals, made orthogonal by Löwdin's method, and our own script averages over energy, so counts and shares are approximate.", "A shell's centre is the mean energy of the middle 80% of its filled states, over all its element's atoms, and its marks are the means around their 10% and 90% points. Its count includes its share of the bonds, so a formally empty shell has one too.", "Energies are from the Fermi level, and states are counted down to −17 eV. A shell may have gaps between its marks, so its centre is a mean and needn't be a level. Weight in a distant band can pull a mark far out, and the centre too.", "Densities of states are of both spins, and are converged to about 5%, except beside narrow peaks and in dips. Those at the Fermi level are averaged over about 0.1 eV, so beside a steep edge they take in its tail.", "The rest of the states lies in shells that aren't named, such as most elements' outer s, or in no orbital, as between the atoms. Most metals' empty p shells aren't projected on, so their neighbours' counts and shares take in part of that weight.", "The d shell of Sc is wide enough to take in part of the neighbours' states, so its weight in the filled states and at the Fermi level can be too high."], "values": {"filled_shells": {"Sc 3d": {"electrons_per_atom": 1.7, "centre_eV": -1.41, "lower_mark_eV": -4.7, "upper_mark_eV": -0.4}, "Nb 4d": {"electrons_per_atom": 4.3, "centre_eV": -1.7, "lower_mark_eV": -4.1, "upper_mark_eV": -0.5}, "Ga 4s": {"electrons_per_atom": 1.2, "centre_eV": -6.48, "lower_mark_eV": -7.5, "upper_mark_eV": -3.5}, "Ga 4p": {"electrons_per_atom": 2.6, "centre_eV": -1.91, "lower_mark_eV": -3.7, "upper_mark_eV": -0.6}}, "states_at_the_fermi_level_per_eV_per_atom": 0.35, "mean_states_per_eV_per_atom_in_ranges_from_the_fermi_level": {"−1.5 to 0 eV": 1.03, "−0.3 to 0 eV": 0.52, "0 to 0.3 eV": 0.49, "0 to 1.5 eV": 0.66}, "shares_at_the_fermi_level_percent": {"Nb 4d": 42, "Sc 3d": 33, "Ga 4p": 18, "Ga 4s": 1, "the rest": 5}, "states_at_the_fermi_level_per_eV_per_atom_of_its_element": {"Sc 3d": 0.35, "Nb 4d": 0.44, "Ga 4s": 0.006, "Ga 4p": 0.19}}, "structure": {"origin_choice": 2, "cell": {"a": 3.92, "c": 7.566}, "sites": [["Sc", "2c", 0.25, 0.25, 0.3437], ["Nb", "2a", 0.75, 0.25, 0], ["Ga", "2c", 0.25, 0.25, 0.7326]], "relaxed_in": "r²SCAN", "starting_structure": "a calculated one from the Open Quantum Materials Database"}, "ground_state": {"method": "r²SCAN", "program": "our DFT code", "energy_above_hull_meV_per_atom": 0, "magnetic_order": "none"}, "notes_on_the_results": {"notes": ["Within 1.5 eV of the Fermi level the density of states, per eV and atom and averaged over about 0.1 eV, is highest (1.41) at −0.95 eV. It stays above half of that from −1.98 to −0.28 eV, which reaches beyond those 1.5 eV. Within 1.5 eV of the Fermi level it is lowest (0.35) at the Fermi level."]}, "run_times": {"this_property": ["Our DFT code, r²SCAN single point with density of states (6 atoms, 405 k-points, 2,601-point k-mesh for the density of states): 30 s on 4 vCPUs (AMD EPYC)."]}}